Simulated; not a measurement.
{"formula": "Y3Sc3RuTe2", "space_group": "P-62m", "property": "Bader charges", "method": {"name": "r²SCAN, with Bader's analysis of the density", "program": "our DFT code", "known_error": "In our tests on over 100 crystals, our DFT code's and VASP's mean charges of an element differed by 0.01 e in the median, and by about 0.3 e at most, in perchlorates, where our DFT code's match a calculation with all the electrons."}, "notes": ["A Bader charge is not an oxidation state: in a salt it's usually smaller, and in an alloy it also counts how the atoms share the space.", "Our own script averages the atoms' charges, and gives any maximum of the density on a bond between two like atoms of a non-metal or metalloid to those atoms.", "Electrons between the atoms, as in an electride, count as an atom's unless the density has a maximum there.", "The values leave out spin–orbit coupling."], "caution": "The crystal's structure or ground state is in some doubt; see the notes after the results.", "values": {"mean_charges_e": {"Y": 1.34, "Sc": 1.16, "Ru": -3.82, "Te": -1.83}, "mean_basin_volumes_Å3": {"Y": 19.0, "Sc": 14.8, "Ru": 42.0, "Te": 38.9}}, "structure": {"cell": {"a": 7.982, "c": 4.014}, "sites": [["Y", "3f", 0.3909, 0, 0], ["Sc", "3g", 0.7732, 0, 0.5], ["Ru", "1a", 0, 0, 0], ["Te", "2d", "1/3", "2/3", 0.5]], "relaxed_in": "r²SCAN", "starting_structure": "a calculated one from the Open Quantum Materials Database"}, "ground_state": {"method": "r²SCAN", "program": "our DFT code", "energy_above_hull_meV_per_atom": 0, "magnetic_order": "ferromagnetic", "kind_of_order_is_decided_in_this_method": false}, "notes_on_the_results": {"notes": ["The remaining notes are on the crystal's structure and ground state.", "The magnetic order is undecided, since a rougher run with opposed spins, which are slight within the atomic spheres, ended near or below parallel spins and wasn't followed up. DFT often gives a metal weak moments that the real one lacks, so this one's may not be real."]}, "run_times": {"this_property": ["Our DFT code, r²SCAN single point with Bader charges (9 atoms, 588 k-points, spin-polarised): 57 s on 16 vCPUs (AMD EPYC)."]}}